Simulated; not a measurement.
{"formula": "YbCl2", "space_group": "Pbca", "property": "formation and cohesive energy", "units": {"formation energy": "eV per atom", "cohesive energy": "eV per atom"}, "notes": ["These energies are for 0 K, without zero-point motion, and without spin–orbit coupling unless their method names it.", "The starting structure is a calculated one from the Materials Project, with 24 atoms in the primitive cell.", "A method without structure_from relaxed the crystal itself. Its time sums all of its runs on this crystal, with any search of magnetic orders. A method with structure_from starts from that ground state, whose runs its time leaves out, and so does one with relaxed_again_from, which then relaxes the crystal by its own method. Runs on elements and free atoms, which many crystals share, are mostly left out too. Machines differ, so like runs' times can differ severalfold. K-points are counted before symmetry."], "calculated": {"learned potentials": [{"method": "MACE-MPA-0 (a learned potential that was trained on PBE), at its own relaxed structure and not DFT's", "program": "UPET 0.3.1; MACE 0.3.16; ASE 3.30", "values": {"formation energy": -2.476}, "vCPU_hours": 0.39, "longest_run": "The learned potentials MACE-MPA-0, PET-OMat and PET-OMATPES, relaxation in each (50 atoms): 69 s on 4 vCPUs (Intel Xeon)", "time_is_shared_with": ["PET-OMATPES", "PET-OMat"]}, {"method": "PET-OMat (a learned potential that was trained on PBE), at its own relaxed structure and not DFT's", "program": "UPET 0.3.1; MACE 0.3.16; ASE 3.30", "values": {"formation energy": -1.721}, "vCPU_hours": 0.39, "longest_run": "The learned potentials MACE-MPA-0, PET-OMat and PET-OMATPES, relaxation in each (50 atoms): 69 s on 4 vCPUs (Intel Xeon)", "time_is_shared_with": ["PET-OMATPES", "MACE-MPA-0"]}, {"method": "PET-OMATPES (a learned potential that was trained on r²SCAN), at its own relaxed structure and not DFT's", "program": "UPET 0.3.1; MACE 0.3.16; ASE 3.30", "values": {"formation energy": -2.578}, "vCPU_hours": 0.39, "longest_run": "The learned potentials MACE-MPA-0, PET-OMat and PET-OMATPES, relaxation in each (50 atoms): 69 s on 4 vCPUs (Intel Xeon)", "time_is_shared_with": ["PET-OMat", "MACE-MPA-0"]}], "the local density approximation": [{"method": "LDA", "program": "our DFT code", "notes": ["Its PAW files were made for PBE, and in tests two programs' LDA formation energies typically differed by 0.01 eV per atom, and by 0.02 in oxides."], "values": {"formation energy": -2.502}, "vCPU_hours": 0.58, "longest_run": "Our DFT code, LDA relaxation (24 atoms, 18 k-points, 5 steps): 54 s on 4 vCPUs (AMD EPYC)"}], "GGAs": [{"method": "BLYP", "program": "our DFT code", "values": {"formation energy": -2.329}, "vCPU_hours": 0.67, "longest_run": "Our DFT code, BLYP single point (24 atoms, 18 k-points, spin-polarised): 82 s on 4 vCPUs (Intel Xeon)"}, {"method": "PBE", "program": "VASP 6.6.1", "values": {"formation energy": -2.254}}, {"method": "PBE", "program": "our DFT code", "values": {"formation energy": -2.273}, "vCPU_hours": 0.65, "longest_run": "Our DFT code, PBE single point (24 atoms, 18 k-points, spin-polarised): 93 s on 4 vCPUs (Intel Xeon)"}, {"method": "PBEsol", "program": "our DFT code", "values": {"formation energy": -2.324}, "vCPU_hours": 0.4, "longest_run": "Our DFT code, PBEsol single point (24 atoms, 18 k-points, spin-polarised): 55 s on 4 vCPUs (AMD EPYC)"}, {"method": "PBEsol", "program": "VASP 6.6.1", "values": {"formation energy": -2.305}}, {"method": "revPBE", "program": "our DFT code", "values": {"formation energy": -2.169}, "vCPU_hours": 0.55, "longest_run": "Our DFT code, revPBE relaxation (24 atoms, 18 k-points, 4 steps): 64 s on 4 vCPUs (AMD EPYC)"}, {"method": "RPBE", "program": "our DFT code", "values": {"formation energy": -2.179}, "vCPU_hours": 0.7, "longest_run": "Our DFT code, RPBE relaxation (24 atoms, 18 k-points, 4 steps): 67 s on 4 vCPUs (AMD EPYC)"}], "GGAs with dispersion forces": [{"method": "BEEF-vdW", "program": "VASP 6.6.1", "values": {"formation energy": -2.433}}, {"method": "optB86b-vdW", "program": "VASP 6.6.1", "values": {"formation energy": -2.481}}, {"method": "optB88-vdW", "program": "VASP 6.6.1", "values": {"formation energy": -2.536}}, {"method": "PBE+D3", "program": "our DFT code", "values": {"formation energy": -2.415}, "vCPU_hours": 0.47, "longest_run": "Our DFT code, PBE+D3 single point (24 atoms, 18 k-points, spin-polarised): 91 s on 4 vCPUs (Intel Xeon)"}, {"method": "rev-vdW-DF2", "program": "VASP 6.6.1", "values": {"formation energy": -2.444}}, {"method": "revPBE+D3", "program": "our DFT code", "values": {"formation energy": -2.436}, "vCPU_hours": 0.72, "longest_run": "Our DFT code, revPBE+D3 relaxation (24 atoms, 36 k-points, 7 steps): 75 s on 16 vCPUs (Intel Xeon)"}, {"method": "rVV10", "program": "VASP 6.6.1", "values": {"formation energy": -2.457}}, {"method": "vdW-DF-cx", "program": "VASP 6.6.1", "values": {"formation energy": -2.431}}, {"method": "vdW-DF2", "program": "VASP 6.6.1", "values": {"formation energy": -2.551}}, {"method": "vdW-DF3-opt2", "program": "VASP 6.6.1", "values": {"formation energy": -2.471}}, {"method": "BEEF-vdW, with its ensemble's spread", "program": "VASP 6.6.1", "relaxed_again_from": "r²SCAN", "uncertainty_of_the_calculation": {"formation energy": 0.21}, "values": {"formation energy": -2.433}}], "meta-GGAs": [{"method": "LAK", "program": "VASP 6.6.1", "values": {"formation energy": -2.687}}, {"method": "MS2", "program": "VASP 6.6.1", "values": {"formation energy": -2.348}}, {"method": "revTPSS", "program": "VASP 6.6.1", "notes": ["In our tests this functional took one or more elements, which it isn't run on, to energies that seem too low by over 0.1 eV per atom. A compound could do the same."], "values": {"formation energy": -2.271}}, {"method": "r²SCAN", "program": "our DFT code", "values": {"formation energy": -2.619, "cohesive energy": 4.16}, "vCPU_hours": 0.68, "longest_run": "Our DFT code, r²SCAN single point (24 atoms, 18 k-points, spin-polarised): 1.7 min on 4 vCPUs (AMD EPYC)"}, {"method": "r²SCAN", "program": "VASP 6.6.1", "values": {"formation energy": -2.601, "cohesive energy": 4.14}}, {"method": "r²SCAN+D3", "program": "our DFT code", "values": {"formation energy": -2.692}, "vCPU_hours": 0.74, "longest_run": "Our DFT code, r²SCAN+D3 single point (24 atoms, 18 k-points, spin-polarised): 1.7 min on 4 vCPUs (AMD EPYC)"}, {"method": "r²SCAN+D4", "program": "our DFT code", "values": {"formation energy": -2.682}, "vCPU_hours": 0.71, "longest_run": "Our DFT code, r²SCAN+D4 single point (24 atoms, 18 k-points, spin-polarised): 1.7 min on 4 vCPUs (AMD EPYC)"}, {"method": "r²SCAN+rVV10", "program": "our DFT code", "values": {"formation energy": -2.696, "cohesive energy": 4.32}, "vCPU_hours": 1.4, "longest_run": "Our DFT code, r²SCAN+rVV10 relaxation (24 atoms, 18 k-points, 5 steps): 82 s on 16 vCPUs (Intel Xeon)"}, {"method": "r²SCAN-L", "program": "VASP 6.6.1", "notes": ["In our tests this functional took one or more elements, which it isn't run on, to energies that seem too low by over 0.1 eV per atom. A compound could do the same."], "values": {"formation energy": -2.508}}, {"method": "SCAN", "program": "VASP 6.6.1", "values": {"formation energy": -2.586}}, {"method": "r²SCAN+rVV10, corrected for spin–orbit coupling", "program": "our DFT code", "structure_from": "r²SCAN+rVV10", "spin_orbit_shift_from": {"formation energy": "r²SCAN+rVV10+SOC in our DFT code", "cohesive energy": "r²SCAN+rVV10+SOC in our DFT code"}, "values": {"formation energy": -2.652}, "vCPU_hours": 0.72, "longest_run": "Our DFT code, r²SCAN+rVV10+SOC single point with band energies (24 atoms, 18 k-points, bands at 14 k-points): 2.7 min on 16 vCPUs (AMD EPYC)"}, {"method": "r²SCAN, corrected for spin–orbit coupling", "program": "our DFT code", "structure_from": "r²SCAN", "spin_orbit_shift_from": {"formation energy": "r²SCAN+SOC in our DFT code", "cohesive energy": "r²SCAN+SOC in our DFT code"}, "values": {"formation energy": -2.577}, "vCPU_hours": 0.67, "longest_run": "Our DFT code, r²SCAN+SOC single point with band energies (24 atoms, 18 k-points, bands at 14 k-points): 2.5 min on 16 vCPUs (AMD EPYC)"}], "hybrid functionals": [{"method": "B3LYP", "program": "our DFT code", "values": {"formation energy": -2.558}, "vCPU_hours": 5.0, "longest_run": "Our DFT code, B3LYP relaxation (24 atoms, 8 k-points, 6 steps): 6.7 min on 16 vCPUs (AMD EPYC)"}, {"method": "HSE06", "program": "our DFT code", "values": {"formation energy": -2.503}, "vCPU_hours": 7.0, "longest_run": "Our DFT code, HSE06 relaxation (24 atoms, 8 k-points, 6 steps): 14 min on 16 vCPUs (Intel Xeon)"}, {"method": "HSE06+D3", "program": "our DFT code", "values": {"formation energy": -2.672}, "vCPU_hours": 4.7, "longest_run": "Our DFT code, HSE06+D3 relaxation (24 atoms, 8 k-points, 4 steps): 5.8 min on 16 vCPUs (AMD EPYC)"}, {"method": "HSEsol", "program": "our DFT code", "values": {"formation energy": -2.553}, "vCPU_hours": 4.3, "longest_run": "Our DFT code, HSEsol single point with band energies (24 atoms, 24 k-points, bands at 2 k-points): 4.7 min on 32 vCPUs (AMD EPYC)"}, {"method": "PBE0", "program": "our DFT code", "values": {"formation energy": -2.517}, "vCPU_hours": 4.5, "longest_run": "Our DFT code, PBE0 relaxation (24 atoms, 8 k-points, 6 steps): 9.5 min on 16 vCPUs (Intel Xeon)"}, {"method": "r²SCAN0", "program": "our DFT code", "values": {"formation energy": -2.757}, "vCPU_hours": 4.0, "longest_run": "Our DFT code, r²SCAN0 relaxation (24 atoms, 8 k-points, 4 steps): 6.9 min on 16 vCPUs (AMD EPYC)"}, {"method": "r²SCANh", "program": "our DFT code", "values": {"formation energy": -2.692}, "vCPU_hours": 2.8, "longest_run": "Our DFT code, r²SCANh relaxation (24 atoms, 8 k-points, 4 steps): 3.6 min on 16 vCPUs (AMD EPYC)"}, {"method": "HSE06, corrected for spin–orbit coupling", "program": "our DFT code", "structure_from": "HSE06", "spin_orbit_shift_from": {"formation energy": "r²SCAN+SOC in our DFT code"}, "values": {"formation energy": -2.459}, "vCPU_hours": 4.2, "longest_run": "Our DFT code, HSE06+SOC single point (24 atoms, 8 k-points): 6.7 min on 32 vCPUs (AMD EPYC)"}]}, "without_a_value": [{"methods": ["AM05 in VASP"], "why": "It ran, and gave no value of this that we count. Its report says: Elemental Cl couldn't be calculated in AM05, so there is no formation energy."}, {"methods": ["r²SCAN in ABINIT"]}, {"methods": ["OFR2 in VASP"], "why": "Our set-up doesn't run it."}, {"methods": ["AFQMC on cohesion, on r²SCAN in our DFT code"], "why": "Our set-up doesn't run it: AFQMC isn't set up for Yb, for want of an atomic dataset with which its Hartree–Fock and RPA parts are known to be sound."}, {"methods": ["diffusion Monte Carlo on cohesion, on r²SCAN in our DFT code"], "why": "Our set-up doesn't run it: This tool has no energy for a free atom of Yb."}, {"methods": ["the RPA on formation and cohesion, on r²SCAN in our DFT code"], "why": "Our set-up doesn't run it: For the cell of this crystal, with 24 atoms in 596 Å³, one of the RPA's runs could outlast the 20 hours on 32 vCPUs that a run is given here. The time also goes by a cell's electrons and its symmetry."}], "notes_on_the_results": {"notes_on_several_methods": [{"methods": ["r²SCAN", "r²SCAN+D3", "r²SCAN+D4", "r²SCAN+rVV10", "r²SCAN+rVV10, corrected for spin–orbit coupling", "r²SCAN, corrected for spin–orbit coupling"], "note": "r²SCAN binds trivalent Yb too weakly, by about 0.6 eV for each Yb atom beyond its usual error, and a compound of divalent Yb too weakly as well, in our tests against measurement."}]}}